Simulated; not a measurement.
{"formula": "Li2Cu5Si4O14", "space_group": "P-1", "property": "band gap and magnetic moments under pressure", "method": {"name": "r²SCAN, from cells of slightly less and more volume with the shape and atoms relaxed, at 0 K", "program": "dft", "known_error": "In our tests of r²SCAN on nine mostly stiff crystals without moments, the gap's dE/d ln V was on average 1.0 eV from the measured one and its dE/dP 7 meV per GPa, though a soft crystal's error per GPa can be many times that, and those tests say nothing of a magnet's slopes."}, "notes": ["The remaining notes are on the crystal's structure and ground state.", "r²SCAN can choose the wrong magnetic order, or give one to a crystal that really has none."], "caution": "Some of these results are doubtful; see the notes after them.", "structure": {"cell": {"a": 5.455, "b": 7.409, "c": 7.764, "alpha": 114.82, "beta": 90.16, "gamma": 106.26}, "sites": [["Li", "2i", 0.2341, 0.1097, 0.4483], ["Cu", "1a", 0, 0, 0], ["Cu", "2i", 0.0799, 0.3888, 0.8147], ["Cu", "2i", 0.3328, 0.4238, 0.2868], ["Si", "2i", 0.1997, 0.7853, 0.5975], ["Si", "2i", 0.4961, 0.2277, 0.8589], ["O", "2i", 0.0312, 0.1854, 0.2661], ["O", "2i", 0.1046, 0.8241, 0.4214], ["O", "2i", 0.2091, 0.6495, 0.0394], ["O", "2i", 0.2893, 0.5824, 0.5459], ["O", "2i", 0.3025, 0.2272, 0.018], ["O", "2i", 0.4098, 0.3366, 0.7324], ["O", "2i", 0.4643, 0.9831, 0.7165]], "relaxed_in": "r²SCAN", "starting_structure": "a measured one from the Crystallography Open Database"}, "values": {"gap_slope_with_pressure_meV_per_GPa": null, "gap_slope_with_log_volume_eV": null, "least_direct_gap_slope_with_log_volume_eV": null, "log_moment_slope_with_log_volume": 0.08, "hydrostatic_bulk_modulus_GPa": 63.2}, "ground_state": {"method": "r²SCAN", "program": "dft", "energy_above_hull_meV_per_atom": 42, "band_gap_eV": 1.61, "magnetic_order": "antiferromagnetic"}, "notes_on_the_results": {"notes": ["With 2% less and more volume (steps of 0.02 in ln V), and the shape and atoms relaxed, in the same magnetic order, the pressure changes by +1.40 and −1.13 GPa, which is a bulk modulus of 63.2 GPa. Each 1% of volume changes a by 0.37%, b by 0.53% and c by 0.42%, and the angles too.", "The r²SCAN gap changes by −11 meV when squeezed and by 0 meV when stretched. Those make no single slope. The squeezed side alone gives a dE/d ln V of 0.54 eV and the stretched side 0.02, and neither counts as a result.", "The least direct gap changes by −16 meV when squeezed and by +5 meV when stretched. Those make no single slope. The squeezed side alone gives a dE/d ln V of 0.79 eV and the stretched side 0.27, and neither counts as a result.", "The integral of the spin density's size, which is 0.20 μB per atom, changes by −0.16% when squeezed and by +0.15% when stretched, so d ln m/d ln V is 0.08.", "The remaining notes are on the crystal's structure and ground state.", "Without a U, the gap in r²SCAN of a compound with moments on an open d shell can be several times too narrow."]}, "run_times": {"this_property": ["r²SCAN relaxation in a fixed cell, 9 runs (50 atoms, 80 k-points, spin-polarised): from 69 s (6 steps) to 2.3 min (7 steps) on 16 vCPUs (AMD EPYC), summing to 17 min.", "r²SCAN single point with band energies, 3 runs (50 atoms, 80 k-points, bands at 55 k-points, spin-polarised): 75 to 79 s each on 16 vCPUs (AMD EPYC), summing to 3.8 min.", "Together these used 5.4 vCPU-hours."]}}